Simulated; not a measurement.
{"formula": "Cs2Na(CO3)2", "space_group": "R-3m", "property": "a calculation that gave no result", "of": {"calculation": "magnetocrystalline anisotropy", "settings": {"functional": "r2SCAN", "self-consistent": false}}, "method": {"name": "magnetocrystalline anisotropy, for the crystal as relaxed in r²SCAN", "program": "dft"}, "notes": ["The remaining notes are on the crystal's structure and ground state.", "r²SCAN can give a metal moments that are too large, or that the real one lacks, and can choose the wrong order."], "caution": "The crystal's structure or ground state is in some doubt; see the notes after the results.", "structure": {"cell": {"a": 5.857, "c": 18.214}, "sites": [["Cs", "6c", 0, 0, 0.218], ["Na", "3a", 0, 0, 0], ["C", "6c", 0, 0, 0.4042], ["O", "18h", 0.1263, 0.8737, 0.5959]], "relaxed_in": "r²SCAN", "starting_structure": "a calculated one from the Alexandria database"}, "ground_state": {"method": "r²SCAN", "program": "dft", "energy_above_hull_meV_per_atom": 30, "magnetic_order": "ferromagnetic", "kind_of_order_is_decided_in_this_method": false}, "notes_on_the_results": {"notes": ["The anisotropy is not settled, since the spins' response to spin–orbit coupling could not be solved.", "The remaining notes are on the crystal's structure and ground state.", "The magnetic order is undecided, since a rougher run with opposed spins, which are slight within the atomic spheres, ended near or below parallel spins and wasn't followed up.", "The ground state's Fermi level lies less than 0.1 eV above a gap of about 0.5 eV, with 1 electron between them for every 11 atoms, and about 0.2 eV below a gap of about 5.2 eV, with 1 hole between them for every 11 atoms. The crystal's carriers and moments are those of holes in its anions' p bands. A functional without exact exchange spreads such holes too far, and so can a hybrid on the same symmetric structure. A real crystal would probably trap them, on single anions or in bonds between two, and not be a magnetic metal."]}, "run_times": {"this_calculation": ["r²SCAN single point with force-theorem magnetic anisotropy, stopped by an error (11 atoms, 245 k-points, spin-polarised): 35 s on 16 vCPUs (Intel Xeon)."]}}